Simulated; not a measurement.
{"formula": "Na3Eu(CO3)3", "space_group": "Ama2", "property": "band gap and magnetic moments under pressure", "method": {"name": "r²SCAN, from cells of slightly less and more volume with the shape and atoms relaxed, at 0 K", "program": "dft", "known_error": "In our tests of r²SCAN on nine mostly stiff crystals without moments, the gap's dE/d ln V was on average 1.0 eV from the measured one and its dE/dP 7 meV per GPa, though a soft crystal's error per GPa can be many times that, and those tests say nothing of a magnet's slopes."}, "notes": ["The remaining notes are on the crystal's structure and ground state.", "r²SCAN puts Eu's filled 4f levels too high, which narrows the gap of a compound of divalent Eu or closes it, and its volume can be 5% too small. It also binds trivalent Eu too weakly, by about 0.6 eV for each Eu atom beyond its usual error, in our test against measurement.", "Beside the open 4f shell of trivalent Ce, Eu or Yb, the gap in r²SCAN usually opens at the 4f levels, and was 4 to 8 times too narrow in our tests on five oxides.", "r²SCAN can choose the wrong magnetic order, or give one to a crystal that really has none."], "caution": "Some of these results are doubtful; see the notes after them.", "structure": {"cell": {"a": 9.941, "b": 11.006, "c": 7.144}, "sites": [["Na", "4a", 0, 0, 0], ["Na", "4b", 0.25, 0.0164, 0.3189], ["Na", "4b", 0.25, 0.2936, 0.4327], ["Eu", "4b", 0.25, 0.2266, 0.9293], ["C", "4b", 0.25, 0.0105, 0.703], ["C", "8c", 0.0011, 0.2976, 0.7582], ["O", "4b", 0.25, 0.0076, 0.8858], ["O", "4b", 0.25, 0.1146, 0.6231], ["O", "4b", 0.25, 0.4118, 0.1094], ["O", "8c", 0.0098, 0.1984, 0.8507], ["O", "8c", 0.1101, 0.3584, 0.7273], ["O", "8c", 0.1127, 0.1624, 0.2011]], "relaxed_in": "r²SCAN", "starting_structure": "a measured one from the Crystallography Open Database"}, "values": {"gap_slope_with_pressure_meV_per_GPa": 16.7, "gap_slope_with_log_volume_eV": -0.99, "least_direct_gap_slope_with_log_volume_eV": null, "log_moment_slope_with_log_volume": 0.23, "hydrostatic_bulk_modulus_GPa": 59.5}, "ground_state": {"method": "r²SCAN", "program": "dft", "energy_above_hull_meV_per_atom": 0, "band_gap_eV": 0.39, "magnetic_order": "ferromagnetic", "kind_of_order_is_decided_in_this_method": false}, "notes_on_the_results": {"notes": ["With 1% less and more volume (steps of 0.01 in ln V), and the shape and atoms relaxed, in the same magnetic order, the pressure changes by +0.61 and −0.58 GPa, which is a bulk modulus of 59.5 GPa. Each 1% of volume changes a by 0.20%, b by 0.23% and c by 0.56%.", "The r²SCAN gap changes by +10 meV when squeezed and by −10 meV when stretched, so dE/d ln V is −0.99 eV and dE/dP is 16.7 meV per GPa.", "The least direct gap is given no slope, since the cell folds the bands of a smaller one.", "The integral of the spin density's size, which is 0.40 μB per atom, changes by −0.23% when squeezed and by +0.23% when stretched, so d ln m/d ln V is 0.23. The net moment doesn't change.", "A slope of under 1 eV in the volume is within the method's error, so even its sign is unsure.", "The remaining notes are on the crystal's structure and ground state.", "Its Eu has a moment of about 6 μB, which marks it as trivalent, or nearly so. The real trivalent ion has no moment in its ground state, since its orbital moment, which is left out here, cancels its spin. r²SCAN also puts its one empty majority-spin 4f level at or just above the Fermi level, which closes any real gap or makes it far too narrow.", "The magnetic order is undecided, since the lowest states are too close to rank with confidence.", "The gap depends on the order: in r²SCAN and on the same k-points, another state, with opposed spins and no net moment, has a gap that is 0.06 eV wider.", "A distortion to a lower symmetry shifts atoms by up to 0.04 Å, which is averaged out in the structure that is given."]}, "run_times": {"this_property": ["r²SCAN relaxation in a fixed cell, 9 runs (64 atoms, 48 k-points, spin-polarised): from 1.8 min (1 step) to 6.6 min (6 steps) on 16 vCPUs (AMD EPYC), summing to 37 min.", "r²SCAN single point, 3 runs (32 atoms, 96 k-points, spin-polarised): 36 to 41 s each on 16 vCPUs (AMD EPYC), summing to 2.0 min.", "r²SCAN single point with band energies, 3 runs (32 atoms, 96 k-points, spin-polarised): from 51 s (bands at 35 k-points) to 58 s (bands at 28 k-points) on 16 vCPUs (AMD EPYC), summing to 2.7 min.", "Together these used 11 vCPU-hours."]}}